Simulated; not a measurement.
{"formula": "HfGa4Al", "space_group": "P2_1/m", "property": "relaxed structure and formation energy", "method": {"name": "r²SCAN", "program": "dft", "known_error": "On alloys and other crystals with few anions or none in our tests, it missed measured formation enthalpies by 0.05 eV per atom and volumes by 1.5% on average. Its competing phases and elements may have used any of our builds. Put on one zero, their energies agreed within 0.13 meV per atom in nine of ten, but about one magnetic run in fifty ended in another state."}, "notes": ["A learned potential took the relaxation's first steps, and DFT finished it. No distortion of lower symmetry was looked for, except any that an order of spins or orbitals brings, so the crystal may be unstable against one.", "The values with spin–orbit coupling rest on a further run, with no atom moved. All the others leave it out.", "The hull is built from a list of measured and predicted phases of these elements, in the same method. Most of those were relaxed by a learned potential and then loosely by DFT, which in a few left the potential's cell as it was.", "In our tests the cohesive energies of 22 transition metals missed by 0.4 eV per atom on average, and a compound carries its elements' errors in proportion.", "The states at the Fermi level are averaged over about 0.1 eV.", "A label such as Ga1 counts that element's sites, in the structure's order.", "The formation energy is relative to hcp Hf, α-Ga and fcc Al.", "Our list of phases has no other structure of this formula, so none was compared."], "structure": {"cell": {"a": 5.163, "b": 5.562, "c": 7.354, "beta": 100.34}, "sites": [["Hf", "2e", 0.0853, 0.25, 0.3346], ["Ga", "2a", 0, 0, 0], ["Ga", "2e", 0.5087, 0.25, 0.0419], ["Ga", "4f", 0.3906, 0.0065, 0.6484], ["Al", "2e", 0.8685, 0.25, 0.6795]], "relaxed_in": "r²SCAN", "before_relaxation": {"source": "a calculated one from the Alexandria database", "space_group": "P2_1/m", "cell": {"a": 5.168, "b": 5.587, "c": 7.546, "beta": 100.01}, "sites": [["Hf", "2e", 0.0888, 0.25, 0.3332], ["Ga", "2a", 0, 0, 0], ["Ga", "2e", 0.5052, 0.25, 0.0344], ["Ga", "4f", 0.3905, 0.0019, 0.6468], ["Al", "2e", 0.8791, 0.25, 0.6794]]}}, "values": {"formation_energy_eV_per_atom": -0.176, "energy_above_hull_meV_per_atom": 121, "cohesive_energy_eV_per_atom": 3.73, "band_gap_eV": 0.0, "states_at_fermi_level_per_eV_per_atom": 0.3, "unenhanced_sommerfeld_coefficient_mJ_per_K2_per_mol_of_atoms": 0.71, "density_g_per_cm3": 7.74, "volume_Å3_per_atom": 17.31, "magnetic_order": "none", "formation_energy_with_spin_orbit_eV_per_atom": -0.175, "band_gap_with_spin_orbit_eV": 0.0, "states_at_fermi_level_with_spin_orbit_per_eV_per_atom": 0.3, "dimensions_of_bonding": 3, "is_polar": false, "nearest_neighbours_Å": {"Ga–Ga": 2.63, "Ga–Al": 2.72, "Hf–Ga": 2.79}, "neighbours": {"Hf": "10 Ga at 2.79 to 3.35 Å and 3 Al (2 at 2.79 and 1 at 2.95 Å)", "Ga1": "2 Al at 2.72 Å, 6 Ga (2 at 2.78, 2 at 2.94 and 2 at 2.96 Å) and 2 Hf at 2.79 Å", "Ga2": "10 Ga at 2.66 to 3.15 Å and 2 Hf at 3.33 and 3.35 Å", "Ga3": "5 Ga at 2.63 to 3.15 Å, 3 Al (1 at 2.79, 1 at 2.91 and 1 at 3.06 Å) and 3 Hf (1 at 2.86, 1 at 2.89 and 1 at 3.04 Å)", "Al": "8 Ga at 2.72 to 3.06 Å and 3 Hf (2 at 2.79 and 1 at 2.95 Å)"}, "shortest_distances_of_other_pairs_Å": {"Hf–Hf": 3.9}, "lowest_mixture_of_other_formulas": [{"formula": "HfGa2Al", "space_group": "I-4m2", "share_of_atoms": 0.667, "formation_energy_eV_per_atom": -0.445, "structure_is_by_analogy": true}, {"formula": "Ga", "share_of_atoms": 0.333}], "energy_above_that_mixture_meV_per_atom": 121}, "notes_on_the_results": {"notes": ["No lower state came from starting with parallel or opposed spins.", "Its electrons could fill whole bands, but these overlap the next by at least 1.95 eV."]}, "run_times": {"relaxation_and_ground_state": ["The learned potential PET-MAD, first guess at the structure, which DFT may not use (12 atoms): 12 s on 4 vCPUs (AMD EPYC).", "r²SCAN single point, 4 runs (12 atoms): from 11 s (200 k-points, light settings) to 20 s (40 k-points, spin-polarised) on 4 vCPUs (AMD EPYC), summing to 62 s.", "r²SCAN single point, 8 runs: from 9 s (12 atoms, 160 k-points, spin-polarised, light settings) to 14 s (24 atoms, 90 k-points, spin-polarised, light settings) on 16 vCPUs (AMD EPYC), summing to 1.7 min.", "r²SCAN relaxation, 2 runs (12 atoms): 14 s (200 k-points, 6 steps) and 34 s (420 k-points, 7 steps) on 16 vCPUs (AMD EPYC).", "r²SCAN single point with band energies (12 atoms, 216 k-points, bands at 320 k-points): 16 s on 16 vCPUs (AMD EPYC).", "r²SCAN single point with density of states (12 atoms, 90 k-points, 720-point k-mesh for the density of states): 10 s on 16 vCPUs (AMD EPYC).", "r²SCAN+SOC single point with density of states (12 atoms, 90 k-points, 720-point k-mesh for the density of states): 45 s on 16 vCPUs (AMD EPYC).", "Together these used 63 vCPU-minutes."]}}